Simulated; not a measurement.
{"series": "H going under TaSi₂(10-12)", "what_changes": "the coverage", "about": "These values are gathered from the members' own records, and the series may have further members that aren't given here. A pair of members is compared in the methods that have both. The methods disagree on it if two put it in opposite orders, each by more than any stated margin, and it's otherwise too close to tell if one is within that margin. Signs are counted likewise. A percentage is null where the mean size is within the margin. Agreement between methods doesn't show that they're right.", "quantities": [{"quantity": "the shallow state's energy over that on the face, in eV", "methods_and_checks": ["Plane-wave PAW DFT in VASP 6.6.1, with its usual datasets at 450 eV. rev-vdW-DF2 made the structures, from the proposals of the learned potential PET-MAD. RPBE, BEEF-vdW and r²SCAN+rVV10 are single points on those, with all lengths scaled to each one's own lattice. The face is an ideal one, in a small cell with no other defect, and energies are electronic unless they say otherwise. The shallow zone is the first 2 to 3 Å under the face, and the deep one the next as many. The values are for one atom going under, while any others stay on the face. Our check against measurements, mostly quoted ones, had only lone atoms in pure metals, with no halogen and only two on a lattice site. It added the interstitials' zero-point energies. For the deepest H's energy against the enthalpy of solution in the bulk, in 14 cases (H), rev-vdW-DF2 was off by a mean 0.11 eV (24% of their mean size), and by 21% in the changes between them, which met our mark. The first figure is 42% in RPBE, 52% in BEEF-vdW and 23% in r²SCAN+rVV10. For the face's state against the deepest, beside the enthalpy of segregation, in 15 cases (C, S, Si and H), rev-vdW-DF2 was off by a mean 0.29 eV (23% of their mean size), and by 56% in the changes between them, which missed our mark. The first figure is 25% in RPBE, 25% in BEEF-vdW and 30% in r²SCAN+rVV10. Those on a lattice site were off by 0.70 eV (50%) and 0.75 eV (79%), against measurements that we had marked beforehand as weak. For the barriers against measured ones, most of which are of diffusion in the bulk and were set beside the inner hop's, in 15 cases (C, H, N and O), rev-vdW-DF2 was off by a mean 0.24 eV (18% of their mean size), and by 34% in the changes between them, which missed our mark. The first figure is 17% in RPBE, 19% in BEEF-vdW and 19% in r²SCAN+rVV10."], "members": [{"member": "1.0 on each nm²", "rev-vdW-DF2": 0.89, "RPBE": 0.9, "BEEF-vdW": 0.92, "r²SCAN+rVV10": 0.95}, {"member": "9.8 on each nm²", "note": "The state on the face isn't the lowest that was found. A structure with a further guest on another site lies 0.14 eV lower, in rev-vdW-DF2 on the structures' mesh, and such structures weren't sought for themselves. The shallow state isn't the lowest that was found. A structure with a further guest on another site lies 0.04 eV lower, in rev-vdW-DF2 on the structures' mesh, and such structures weren't sought for themselves.", "rev-vdW-DF2": 0.92, "RPBE": 0.95, "BEEF-vdW": 1.01, "r²SCAN+rVV10": 1.04}], "agreement": {"margin": 0.05, "all methods": {"on_each_member's_sign": {"agree": 2, "disagree": 0}, "on_each_pair's_order": {"agree": 0, "disagree": 0, "too_close_to_tell": 1}}, "RPBE against rev-vdW-DF2": {"on_each_member's_sign": {"agree": 2, "disagree": 0}, "on_each_pair's_order": {"agree": 0, "disagree": 0, "too_close_to_tell": 1}, "mean_difference": 0.02, "mean_absolute_difference_as_percent_of_the_mean_size": 2.2, "mean_absolute_difference_in_changes_between_members_as_percent_of_their_mean_size": null}, "BEEF-vdW against rev-vdW-DF2": {"on_each_member's_sign": {"agree": 2, "disagree": 0}, "on_each_pair's_order": {"agree": 0, "disagree": 0, "too_close_to_tell": 1}, "mean_difference": 0.06, "mean_absolute_difference_as_percent_of_the_mean_size": 6.6, "mean_absolute_difference_in_changes_between_members_as_percent_of_their_mean_size": null}, "r²SCAN+rVV10 against rev-vdW-DF2": {"on_each_member's_sign": {"agree": 2, "disagree": 0}, "on_each_pair's_order": {"agree": 0, "disagree": 0, "too_close_to_tell": 1}, "mean_difference": 0.09, "mean_absolute_difference_as_percent_of_the_mean_size": 9.9, "mean_absolute_difference_in_changes_between_members_as_percent_of_their_mean_size": null}}}, {"quantity": "the deep state's energy over that on the face, in eV", "methods_and_checks": ["Plane-wave PAW DFT in VASP 6.6.1, with its usual datasets at 450 eV. rev-vdW-DF2 made the structures, from the proposals of the learned potential PET-MAD. RPBE, BEEF-vdW and r²SCAN+rVV10 are single points on those, with all lengths scaled to each one's own lattice. The face is an ideal one, in a small cell with no other defect, and energies are electronic unless they say otherwise. The shallow zone is the first 2 to 3 Å under the face, and the deep one the next as many. The values are for one atom going under, while any others stay on the face. Our check against measurements, mostly quoted ones, had only lone atoms in pure metals, with no halogen and only two on a lattice site. It added the interstitials' zero-point energies. For the deepest H's energy against the enthalpy of solution in the bulk, in 14 cases (H), rev-vdW-DF2 was off by a mean 0.11 eV (24% of their mean size), and by 21% in the changes between them, which met our mark. The first figure is 42% in RPBE, 52% in BEEF-vdW and 23% in r²SCAN+rVV10. For the face's state against the deepest, beside the enthalpy of segregation, in 15 cases (C, S, Si and H), rev-vdW-DF2 was off by a mean 0.29 eV (23% of their mean size), and by 56% in the changes between them, which missed our mark. The first figure is 25% in RPBE, 25% in BEEF-vdW and 30% in r²SCAN+rVV10. Those on a lattice site were off by 0.70 eV (50%) and 0.75 eV (79%), against measurements that we had marked beforehand as weak. For the barriers against measured ones, most of which are of diffusion in the bulk and were set beside the inner hop's, in 15 cases (C, H, N and O), rev-vdW-DF2 was off by a mean 0.24 eV (18% of their mean size), and by 34% in the changes between them, which missed our mark. The first figure is 17% in RPBE, 19% in BEEF-vdW and 19% in r²SCAN+rVV10."], "members": [{"member": "1.0 on each nm²", "rev-vdW-DF2": 0.98, "RPBE": 1.01, "BEEF-vdW": 1.08, "r²SCAN+rVV10": 1.08}, {"member": "9.8 on each nm²", "note": "The state on the face isn't the lowest that was found. A structure with a further guest on another site lies 0.14 eV lower, in rev-vdW-DF2 on the structures' mesh, and such structures weren't sought for themselves. The shallow state isn't the lowest that was found. A structure with a further guest on another site lies 0.04 eV lower, in rev-vdW-DF2 on the structures' mesh, and such structures weren't sought for themselves.", "rev-vdW-DF2": 0.82, "RPBE": 0.86, "BEEF-vdW": 0.93, "r²SCAN+rVV10": 0.93}], "agreement": {"margin": 0.05, "all methods": {"on_each_member's_sign": {"agree": 2, "disagree": 0}, "on_each_pair's_order": {"agree": 1, "disagree": 0}}, "RPBE against rev-vdW-DF2": {"on_each_member's_sign": {"agree": 2, "disagree": 0}, "on_each_pair's_order": {"agree": 1, "disagree": 0}, "mean_difference": 0.035, "mean_absolute_difference_as_percent_of_the_mean_size": 3.9, "mean_absolute_difference_in_changes_between_members_as_percent_of_their_mean_size": 6.3}, "BEEF-vdW against rev-vdW-DF2": {"on_each_member's_sign": {"agree": 2, "disagree": 0}, "on_each_pair's_order": {"agree": 1, "disagree": 0}, "mean_difference": 0.105, "mean_absolute_difference_as_percent_of_the_mean_size": 11.7, "mean_absolute_difference_in_changes_between_members_as_percent_of_their_mean_size": 6.3}, "r²SCAN+rVV10 against rev-vdW-DF2": {"on_each_member's_sign": {"agree": 2, "disagree": 0}, "on_each_pair's_order": {"agree": 1, "disagree": 0}, "mean_difference": 0.105, "mean_absolute_difference_as_percent_of_the_mean_size": 11.7, "mean_absolute_difference_in_changes_between_members_as_percent_of_their_mean_size": 6.3}}}, {"quantity": "the barrier from the face to the shallow state, in eV", "methods_and_checks": ["Plane-wave PAW DFT in VASP 6.6.1, with its usual datasets at 450 eV. rev-vdW-DF2 made the structures, from the proposals of the learned potential PET-MAD. RPBE, BEEF-vdW and r²SCAN+rVV10 are single points on those, with all lengths scaled to each one's own lattice. The face is an ideal one, in a small cell with no other defect, and energies are electronic unless they say otherwise. The shallow zone is the first 2 to 3 Å under the face, and the deep one the next as many. The values are for one atom going under, while any others stay on the face. Our check against measurements, mostly quoted ones, had only lone atoms in pure metals, with no halogen and only two on a lattice site. It added the interstitials' zero-point energies. For the deepest H's energy against the enthalpy of solution in the bulk, in 14 cases (H), rev-vdW-DF2 was off by a mean 0.11 eV (24% of their mean size), and by 21% in the changes between them, which met our mark. The first figure is 42% in RPBE, 52% in BEEF-vdW and 23% in r²SCAN+rVV10. For the face's state against the deepest, beside the enthalpy of segregation, in 15 cases (C, S, Si and H), rev-vdW-DF2 was off by a mean 0.29 eV (23% of their mean size), and by 56% in the changes between them, which missed our mark. The first figure is 25% in RPBE, 25% in BEEF-vdW and 30% in r²SCAN+rVV10. Those on a lattice site were off by 0.70 eV (50%) and 0.75 eV (79%), against measurements that we had marked beforehand as weak. For the barriers against measured ones, most of which are of diffusion in the bulk and were set beside the inner hop's, in 15 cases (C, H, N and O), rev-vdW-DF2 was off by a mean 0.24 eV (18% of their mean size), and by 34% in the changes between them, which missed our mark. The first figure is 17% in RPBE, 19% in BEEF-vdW and 19% in r²SCAN+rVV10."], "members": [{"member": "1.0 on each nm²", "rev-vdW-DF2": 1.03, "RPBE": 1.03, "BEEF-vdW": 1.05, "r²SCAN+rVV10": 1.09}, {"member": "9.8 on each nm²", "note": "The state on the face isn't the lowest that was found. A structure with a further guest on another site lies 0.14 eV lower, in rev-vdW-DF2 on the structures' mesh, and such structures weren't sought for themselves. The shallow state isn't the lowest that was found. A structure with a further guest on another site lies 0.04 eV lower, in rev-vdW-DF2 on the structures' mesh, and such structures weren't sought for themselves.", "rev-vdW-DF2": 1.16, "RPBE": 1.18, "BEEF-vdW": 1.22, "r²SCAN+rVV10": 1.29}], "agreement": {"margin": 0.05, "all methods": {"on_each_member's_sign": {"agree": 2, "disagree": 0}, "on_each_pair's_order": {"agree": 1, "disagree": 0}}, "RPBE against rev-vdW-DF2": {"on_each_member's_sign": {"agree": 2, "disagree": 0}, "on_each_pair's_order": {"agree": 1, "disagree": 0}, "mean_difference": 0.01, "mean_absolute_difference_as_percent_of_the_mean_size": 0.9, "mean_absolute_difference_in_changes_between_members_as_percent_of_their_mean_size": 15.4}, "BEEF-vdW against rev-vdW-DF2": {"on_each_member's_sign": {"agree": 2, "disagree": 0}, "on_each_pair's_order": {"agree": 1, "disagree": 0}, "mean_difference": 0.04, "mean_absolute_difference_as_percent_of_the_mean_size": 3.7, "mean_absolute_difference_in_changes_between_members_as_percent_of_their_mean_size": 30.8}, "r²SCAN+rVV10 against rev-vdW-DF2": {"on_each_member's_sign": {"agree": 2, "disagree": 0}, "on_each_pair's_order": {"agree": 1, "disagree": 0}, "mean_difference": 0.095, "mean_absolute_difference_as_percent_of_the_mean_size": 8.7, "mean_absolute_difference_in_changes_between_members_as_percent_of_their_mean_size": 53.8}}}]}